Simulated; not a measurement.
{"formula": "BaMnPtO6", "space_group": "P312", "property": "electric field gradients and quadrupole couplings", "method": {"name": "r²SCAN", "program": "dft", "known_error": "In our tests on 74 crystals, none a known magnet or with a U, 83 quadrupole couplings lay typically 10% from the measured ones, but small ones can be far off, and in four salts with nearly degenerate d orbitals Fe's Mössbauer splittings were mostly 1.6 to 3 times too large."}, "notes": ["The gradients are for atoms at rest. Vzz is the tensor's principal value of largest size. A coupling is the size of eQVzz/h, for the isotope's tabulated quadrupole moment Q (Stone, IAEA, INDC(NDS)-0833, 2021).", "Spin–orbit coupling is left out, which can move the gradients at and beside Pt. In our tests it moved some heavy elements' by next to nothing, and Bi's in Bi₂Se₃ by over half.", "The gradients are those of the magnetic state, whose order, uneven filling of the orbitals or slight distortion can give a site a gradient or an asymmetry that the structure's symmetry forbids. Where it makes a site's atoms differ, the largest is given. An NQR line leaves out the hyperfine field of that order, which would split it.", "The remaining notes are on the crystal's structure and ground state.", "With spin–orbit coupling a gap in r²SCAN is usually too narrow, so it needn't be nearer the real one than the gap without.", "The magnetic orders were compared without spin–orbit coupling, which is strong on Pt, and can change which is lowest.", "r²SCAN can choose the wrong magnetic order, or give one to a crystal that really has none."], "caution": "The crystal's structure or ground state is in some doubt; see the notes after the results.", "structure": {"cell": {"a": 5.119, "c": 5.71}, "sites": [["Ba", "1a", 0, 0, 0], ["Mn", "1d", "1/3", "2/3", 0.5], ["Pt", "1f", "2/3", "1/3", 0.5], ["O", "6l", 0.0113, 0.3929, 0.6867]], "relaxed_in": "r²SCAN", "starting_structure": "a calculated one from the Alexandria database"}, "values": {"sites": {"Ba": {"Vzz_1e21_V_per_m2": -8.75, "asymmetry": 0.0, "isotope": "137Ba", "quadrupole_coupling_size_MHz": 49.9, "highest_NQR_line_MHz": 25.0}, "Mn": {"Vzz_1e21_V_per_m2": 0.56, "asymmetry": 0.0, "Vzz_axis": "along c", "isotope": "55Mn", "quadrupole_coupling_size_MHz": 4.48, "highest_NQR_line_MHz": 1.34}, "Pt": {"Vzz_1e21_V_per_m2": null}, "O": {"Vzz_1e21_V_per_m2": 8.25, "asymmetry": 0.73, "isotope": "17O", "quadrupole_coupling_size_MHz": 5.1, "highest_NQR_line_MHz": 1.41}}}, "ground_state": {"method": "r²SCAN", "program": "dft", "energy_above_hull_meV_per_atom": 79, "magnetic_order": "antiferromagnetic"}, "notes_on_the_results": {"notes": ["In 10²¹ V/m², Vzz comes out as −18.8 (asymmetry 0.00) at Pt. That isn't given as a value, since it's what is left of large parts that cancel, on which our codes have disagreed.", "By Löwdin's projections, Mn's d orbitals hold 5.02 electrons, and dxy + dx²−y² − (dxz + dyz)/2 − dz² is +0.05, with z along the axis of Vzz. These counts move charge from anions to cations, so they compare only between sites with like neighbours, and to about 0.03 electron. A positive imbalance makes Vzz more positive, but uneven p orbitals, which aren't counted, often outweigh it.", "The remaining notes are on the crystal's structure and ground state.", "Without a U, the gap in r²SCAN of a compound with moments on an open d shell can be several times too narrow."]}, "run_times": {"this_property": ["r²SCAN single point with electric field gradients (18 atoms, 256 k-points, spin-polarised): 23 s on 16 vCPUs (AMD EPYC).", "r²SCAN single point (18 atoms, 256 k-points, spin-polarised): 30 s on 16 vCPUs (AMD EPYC).", "Together these used 14 vCPU-minutes."]}}